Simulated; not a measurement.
{"material": "amorphous Al₈₂Zr₁₈ oxide", "family": "amorphous high-κ oxides", "design": {"base": "Al", "second": "Zr", "second_percent": 18, "third": null, "third_percent": 0, "fourth": null, "fourth_percent": 0, "nitrogen": 0}, "nominal_atomic_percent": {"Al": 31.66, "O": 61.39, "Zr": 6.95}, "method": "One cell of this glass, which learned potentials quenched from the melt and DFT then relaxed. One cell's values scatter about the glass's. Springs kept the hot anions from pairing. So fast a quench leaves more disorder than a real glass has, and the composition may really crystallise or unmix. VASP then calculated the cells in r²SCAN+rVV10 at one k-point, without spin. A cell counts as relaxed if no force is over 0.15 eV/Å. A learned potential proposes how the ions follow a strain or a field, and directions in which it slides are pinned. That can leave one cell's modulus a fifth too high. The moduli are Voigt's averages, an upper bound. Neighbours are counted within 1.32 times the cation's usual distance to its three nearest anions, and their means are over the cations. The mean bond length averages each kind of bond's median. The formation energy is from the elements' crystals and molecules, whose runs had their own cutoff and k-meshes, with no correction. The electrons' responses are plain r²SCAN's. The spectrum is of independent electrons on a finer mesh, with the empty bands raised by HSE06's shift. Tauc's line is fitted where α is 30,000 to 200,000 per cm, and no gap is given where it ends well below the cells' lowest transitions. The index is at 633 nm, from ε∞ in a finite field, with that spectrum's dispersion.", "check_against_measurements": {"summary": "Against measurements on dense films and bulk glasses of oxides and oxynitrides, this method's mean error, and its root-mean-square error in a change, were: density 1% low and 5% (45 cases); Young's modulus 18% low and 21% (29 cases); index 1% high and 3% (34 cases); dielectric constant κ 3% low and 37% (76 cases); Tauc gap 13% low and 23% (31 cases, and 1 with no value). Over amorphous materials of all sorts, they were 1% high and 2% for 50 bond lengths, and 1% high and 13% for 53 coordination numbers. No formation energy or thermal conductivity was compared.", "properties": {"density": {"bar": "met", "least_change_taken_as_resolved": "12%"}, "Young's modulus": {"bar": "missed, with an error in a change of 21% (23% among films), against a bar of 11% and 64% for predicting no change", "least_change_taken_as_resolved": "26%"}, "refractive index": {"bar": "missed, with an error in a change of 4.1% among films, against a bar of 3.5% and 19% for predicting no change", "least_change_taken_as_resolved": "7%"}, "dielectric constant κ": {"bar": "missed, with an error in a change of 37% (45% among films), against a bar of 15% and 90% for predicting no change", "least_change_taken_as_resolved": "57%"}, "Tauc gap": {"bar": "missed, with an error in a change of 23%, against a bar of 9% and 39% for predicting no change", "least_change_taken_as_resolved": "26%"}, "mean bond length": {"bar": "missed, with an error in a change of 2.7% among films, against a bar of 2% and 22% for predicting no change", "least_change_taken_as_resolved": "4%"}, "mean coordination number": {"bar": "missed, with an error in a change of 13% (15% among films), against a bar of 10% and 69% for predicting no change", "least_change_taken_as_resolved": "17%"}}}, "atoms_in_the_cell": {"Al": 32, "O": 62, "Zr": 7}, "density_g_per_cm3": 3.764, "youngs_modulus_gpa": 164.633, "mean_coordination": 5.103, "mean_bond_length_angstrom": 1.899, "formation_energy_ev_per_atom": -3.314, "bulk_modulus_gpa": 131.485, "shear_modulus_gpa": 63.746, "failures": [], "structure_from_the_learned_potential": {"cubic_cell_side_angstrom": 10.339, "positions_angstrom": {"Al": [[1.293, 1.402, 3.455], [7.593, 9.17, 8.278], [2.143, 1.739, 0.669], [8.21, 4.627, 7.931], [5.155, 9.335, 3.27], [7.437, 10.077, 5.598], [2.043, 8.709, 8.203], [10.155, 3.43, 9.985], [4.363, 1.975, 4.029], [1.046, 8.739, 1.811], [8.994, 7.154, 7.126], [1.469, 3.68, 5.863], [9.159, 5.048, 4.811], [7.084, 1.286, 2.806], [3.426, 7.2, 2.982], [2.838, 4.03, 2.785], [5.992, 4.301, 2.951], [3.633, 8.248, 5.623], [4.599, 1.736, 9.845], [10.096, 8.672, 4.903], [2.562, 3.978, 8.552], [4.798, 10.2, 7.824], [9.884, 0.673, 1.329], [8.408, 1.812, 7.895], [6.996, 3.943, 0.335], [7.058, 0.042, 0.098], [9.27, 1.745, 4.87], [1.542, 6.365, 6.036], [5.557, 2.838, 7.081], [4.216, 9.288, 0.221], [9.596, 6.591, 2.558], [9.011, 3.453, 2.638]], "O": [[9.254, 8.59, 8.16], [2.646, 3.974, 4.532], [5.26, 7.26, 2.921], [9.365, 3.253, 8.428], [3.497, 0.603, 0.548], [0.503, 6.835, 1.201], [3.114, 2.803, 9.856], [6.219, 8.99, 4.65], [6.253, 5.152, 1.446], [8.666, 3.388, 4.566], [9.941, 4.91, 3.009], [8.004, 0.618, 1.45], [1.196, 4.53, 9.746], [2.031, 2.674, 7.254], [1.962, 2.669, 2.191], [5.92, 5.235, 4.446], [8.034, 0.548, 9.03], [0.395, 1.818, 0.173], [8.184, 5.608, 6.32], [6.076, 2.482, 0.09], [8.748, 0.975, 6.412], [5.031, 7.341, 10.103], [8.426, 8.578, 5.61], [5.499, 10.336, 9.605], [2.856, 1.206, 4.303], [0.676, 2.26, 5.092], [0.367, 4.997, 5.643], [4.493, 3.39, 2.896], [0.127, 8.069, 3.268], [2.861, 6.562, 4.651], [6.461, 9.996, 7.113], [9.841, 1.843, 2.834], [10.084, 9.325, 0.677], [1.294, 7.588, 9.306], [7.232, 3.051, 7.399], [0.09, 7.364, 6.027], [1.297, 10.208, 7.82], [6.993, 7.464, 7.537], [3.546, 5.451, 9.171], [2.801, 8.161, 1.399], [2.958, 5.632, 2.078], [8.788, 3.735, 0.76], [4.864, 6.932, 6.235], [3.647, 9.083, 8.831], [4.973, 2.798, 5.443], [7.19, 3.041, 2.613], [7.936, 0.694, 4.192], [8.385, 6.906, 1.281], [9.244, 6.039, 8.564], [5.613, 9.283, 1.517], [5.439, 0.812, 3.264], [4.664, 1.658, 8.003], [2.396, 7.769, 6.779], [3.778, 9.935, 6.353], [8.313, 6.473, 3.939], [3.577, 8.801, 3.899], [1.228, 0.186, 2.12], [5.015, 4.503, 7.326], [6.878, 5.041, 9.185], [2.45, 5.024, 6.887], [7.464, 8.624, 10.034], [0.572, 10.218, 4.913]], "Zr": [[1.945, 0.788, 6.281], [4.182, 4.951, 5.52], [9.522, 7.626, 9.98], [2.224, 6.237, 0.166], [5.379, 6.255, 8.385], [6.4, 7.261, 1.213], [6.797, 7.086, 5.185]]}}, "structure_relaxed_by_dft": {"cubic_cell_side_angstrom": 10.323, "positions_angstrom": {"Al": [[1.273, 1.374, 3.464], [7.591, 9.16, 8.26], [2.13, 1.706, 0.692], [8.204, 4.617, 7.913], [5.146, 9.318, 3.259], [7.422, 10.071, 5.586], [2.044, 8.701, 8.186], [10.148, 3.43, 9.976], [4.345, 1.967, 4.022], [1.046, 8.721, 1.8], [8.976, 7.147, 7.106], [1.462, 3.68, 5.855], [9.142, 5.045, 4.8], [7.061, 1.285, 2.792], [3.423, 7.192, 2.986], [2.818, 4.023, 2.779], [5.976, 4.286, 2.94], [3.628, 8.246, 5.617], [4.583, 1.73, 9.838], [10.083, 8.668, 4.891], [2.542, 3.957, 8.557], [4.794, 10.185, 7.814], [9.86, 0.665, 1.317], [8.4, 1.801, 7.901], [6.983, 3.949, 0.329], [7.038, 10.323, 0.115], [9.243, 1.753, 4.867], [1.538, 6.359, 6.023], [5.548, 2.832, 7.072], [4.219, 9.263, 0.22], [9.598, 6.571, 2.544], [9.002, 3.443, 2.636]], "O": [[9.249, 8.58, 8.141], [2.636, 3.964, 4.527], [5.268, 7.274, 2.932], [9.36, 3.244, 8.417], [3.499, 0.586, 0.557], [0.528, 6.827, 1.199], [3.087, 2.772, 9.848], [6.205, 8.99, 4.644], [6.239, 5.152, 1.444], [8.639, 3.39, 4.556], [9.944, 4.894, 3.006], [7.988, 0.605, 1.45], [1.195, 4.539, 9.744], [2.017, 2.678, 7.249], [1.947, 2.658, 2.199], [5.901, 5.23, 4.423], [8.018, 0.537, 9.034], [0.387, 1.813, 0.172], [8.158, 5.6, 6.301], [6.04, 2.509, 0.093], [8.735, 0.971, 6.41], [4.987, 7.315, 10.117], [8.412, 8.57, 5.587], [5.491, 0.0, 9.584], [2.842, 1.201, 4.306], [0.661, 2.263, 5.096], [0.358, 4.994, 5.645], [4.477, 3.379, 2.888], [0.124, 8.059, 3.259], [2.852, 6.554, 4.64], [6.453, 9.985, 7.1], [9.816, 1.827, 2.834], [10.053, 9.302, 0.679], [1.309, 7.582, 9.297], [7.222, 3.041, 7.405], [0.089, 7.362, 6.013], [1.297, 10.203, 7.82], [6.987, 7.457, 7.516], [3.558, 5.402, 9.163], [2.81, 8.152, 1.398], [2.975, 5.629, 2.085], [8.772, 3.739, 0.759], [4.853, 6.933, 6.219], [3.652, 9.055, 8.812], [4.966, 2.788, 5.435], [7.179, 3.036, 2.602], [7.906, 0.71, 4.19], [8.39, 6.876, 1.265], [9.241, 6.023, 8.535], [5.639, 9.276, 1.505], [5.419, 0.809, 3.252], [4.641, 1.661, 7.992], [2.393, 7.756, 6.769], [3.771, 9.923, 6.349], [8.304, 6.46, 3.914], [3.565, 8.796, 3.895], [1.236, 0.188, 2.096], [5.028, 4.508, 7.305], [6.878, 5.053, 9.17], [2.455, 5.021, 6.878], [7.443, 8.578, 10.007], [0.576, 10.214, 4.876]], "Zr": [[1.938, 0.803, 6.274], [4.172, 4.944, 5.509], [9.527, 7.597, 9.949], [2.278, 6.248, 0.169], [5.37, 6.253, 8.369], [6.407, 7.243, 1.208], [6.78, 7.082, 5.154]]}}, "run_times": ["melt and quench on the learned potential PET-MAD-S 1.6 (with VASP's single points, to correct its pressure), 6 runs (101 atoms): 3,335 to 5,422 s each on 4 vCPUs (AMD EPYC, Intel Xeon).", "r²SCAN+rVV10 relaxation in VASP, 6 runs (101 atoms): 153 to 423 s each on 16 vCPUs (AMD EPYC, Intel Xeon).", "r²SCAN response to a field in VASP, 4 runs (101 atoms): 501 to 1,337 s each on 16 vCPUs (AMD EPYC, Intel Xeon).", "r²SCAN+rVV10 force constants in VASP, 4 runs (101 atoms): 334 to 976 s each on 16 vCPUs (AMD EPYC, Intel Xeon).", "r²SCAN+rVV10 elastic constants in VASP, 5 runs (101 atoms): 759 to 1,149 s each on 16 vCPUs (AMD EPYC, Intel Xeon).", "HSE06 levels in VASP, 4 runs (101 atoms): 106 to 178 s each on 16 vCPUs (AMD EPYC, Intel Xeon).", "r²SCAN optical spectrum in VASP, 4 runs (101 atoms): 325 to 666 s each on 16 vCPUs (AMD EPYC, Intel Xeon).", "r²SCAN+rVV10 elastic constants in VASP, with no result: 842 s on 16 vCPUs (AMD EPYC)."]}